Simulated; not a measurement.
{"step": "cyclo[CH(CH3)CH2CH2CH2CH2]* → cyclo[C(CH3)CH2CH2CH2CH2]* + H*", "face": "Ir(100)", "about": "Part of a network of reactions for the thermal atomic layer deposition of Ir on itself. The slab was cut from the crystal at rev-vdW-DF2's lattice (a = 3.859 Å), and is 7.7 Å thick, with its lowest 60% of atoms held. In rev-vdW-DF2 its surface energy is 22% above that of the lowest face that was tried, (111). In rev-vdW-DF2's tests of this slab with Cl, CO and an adatom, a finer k-mesh than the energies' moved an energy of adsorption by up to 0.009 eV (0.5%), a wider cell (where the site was the same) by 0.02 eV (0.9%), and more held layers by 0.06 eV (3.3%), where the percentages are of those energies' mean size. This face is as it was cut. A real clean Ir(100) takes on a denser, nearly hexagonal top layer, which many adsorbates undo, and which wasn't calculated.", "method": "Plane-wave PAW DFT in our DFT code. rev-vdW-DF2 made the structures and vibrations, from starts that learned potentials proposed, and r²SCAN+rVV10, optB88-vdW and RPBE are single points on those structures. optB88-vdW is close kin to rev-vdW-DF2, so their agreement shows little, and RPBE has no dispersion, so it binds large fragments too weakly. A star marks what is adsorbed. Each fragment is alone in its cell on a clean face, where a film that grows is crowded and rough. Energies are electronic, with no zero-point energy unless they say so. The slab is Ir80, with its lowest 48 atoms held, in a cell of 1.19 nm² by 27.5 Å, with a dipole correction. Its k-mesh is 2×2 shifted for structures and 3×3 shifted for energies, which are extrapolated from a Gaussian smearing of 0.2 eV. Each energy had a search for lower electronic states. rev-vdW-DF2's also tested for a magnet, and the other methods have spin only where it found one. Wavenumbers are with the slab held still, so by the reduced mass the stretch of a bond to one of its atoms is too low, by up to about half where that atom is much the lighter. Reactants and products are each at their lowest found, and apart, from runs that aren't among those timed here. Free molecules and solids were relaxed in rev-vdW-DF2 too, in cells and meshes of their own, and each method has one cutoff for them and the slab. Atoms count as bonded within 1.22 times the sum of their covalent radii plus 0.1 Å, and hollows of different stacking aren't told apart.", "search": "The learned potential PET-MAD began 18 scans and 40 guesses with the bonds half made, and refined the lowest, which it also tried at 24 other places. Another learned potential climbed from 32 copies of the lowest tops. DFT tried 4 of the lowest paths, and a lower one may exist. Moves between sites and conformers are taken to be faster than the step. One calculator jumped between all these structures, which is the likely cause of any warning on its trajectory's energy.", "known_errors": ["Against 15 barriers of small molecules on Ru, Rh, Ir and NiAl, derived from measurements (three are those of functionals that match molecular beams, one of them RPBE), the mean absolute error was 0.41 eV (46% of the mean size) in rev-vdW-DF2, 0.50 (55%) in r²SCAN+rVV10, 0.35 (39%) in optB88-vdW and 0.16 (18%) in RPBE. On average rev-vdW-DF2 put the 7 from the gas 0.56 eV (77%) too low, the 5 splittings on the surface 0.29 eV (31%) too low and the 3 recombinations 0.28 eV (22%) too high. In rev-vdW-DF2, 29 differences between them of over 0.2 eV (0.87 on average) were 58% off, and 86% had the right sign. So rev-vdW-DF2 missed our pass mark (0.2 eV and 25%, with differences under 50% off and 85% right in sign). RPBE met it. Trends between faces are barely tested. No measured case had a halogen, a precursor or a large ligand, or was on Mo or a silicide.", "A random 162 steps were searched again on PET-MAD alone, about three times as hard and from another seed. In rev-vdW-DF2 its top was over 0.1 eV lower (about 14% of a typical barrier) in 24, and that much higher in 11. Only 10 of the lower ones were converged saddles that lead to the products, and those were at most 0.5 eV lower.", "As a test of the program alone, VASP made r²SCAN+rVV10 single points on the same structures for 1099 steps of smaller fragments without spin. Its barriers differed from our DFT code's by a mean 0.004 eV (0.6% of their mean size), and by at most 0.03."], "outcome": "The top is a saddle that was converged on DFT's forces, with a negative curvature along its mode. DFT relaxations from its two sides gave the structures before and after it. Those could stop at 0.05 eV/Å, so either may be a shelf and no true minimum.", "top_above_the_reactants_eV": {"rev-vdW-DF2": 0.59, "r²SCAN+rVV10": 0.52, "optB88-vdW": 0.68, "RPBE": 0.93, "range": "0.41 eV, 60% of their mean size (0.16 eV without RPBE)"}, "top_above_the_free_molecule_eV": {"rev-vdW-DF2": -0.24, "r²SCAN+rVV10": -0.51, "optB88-vdW": -0.23, "RPBE": 1.22, "range": "1.73 eV, 315% of their mean size (0.28 eV without RPBE)", "signs": "differ, but only by RPBE's"}, "reaction_energy_eV": {"rev-vdW-DF2": -0.26, "r²SCAN+rVV10": -0.43, "optB88-vdW": -0.15, "RPBE": 0.14, "range": "0.57 eV, 233% of their mean size (0.28 eV without RPBE)", "signs": "differ, but only by RPBE's"}, "rates": {"about": "By transition-state theory, at kT/h over the highest in free energy of the top and the two sides, with no tunnelling, diffusion or count of equivalent paths. Where two fragments meet, a constant is per site, and is to be multiplied by both coverages. The adsorbate's atoms vibrate harmonically on a rigid slab, with imaginary modes and those under 50 cm⁻¹ raised to that, which understates the entropy of what is loosely bound.", "°C": [200, 300, 400], "forward": {"rev-vdW-DF2_zero_point_change_to_the_top_eV": -0.12, "rev-vdW-DF2_prefactor_over_the_top_at_300_°C_per_s": "1.9e+12", "log10_rate_constant_per_s": {"rev-vdW-DF2": [7.2, 8.1, 8.8], "r²SCAN+rVV10": [8.0, 8.8, 9.4], "optB88-vdW": [6.2, 7.3, 8.1], "RPBE": [3.6, 5.1, 6.2], "range": [4.4, 3.7, 3.2], "range_without_RPBE": [1.8, 1.5, 1.3]}}, "backward": {"rev-vdW-DF2_zero_point_change_to_the_top_eV": 0.02, "rev-vdW-DF2_prefactor_over_the_top_at_300_°C_per_s": "1.4e+13", "log10_rate_constant_per_s": {"rev-vdW-DF2": [3.7, 5.4, 6.6], "r²SCAN+rVV10": [2.7, 4.6, 5.9], "optB88-vdW": [4.0, 5.6, 6.8], "RPBE": [4.4, 6.0, 7.1], "range": [1.7, 1.4, 1.2], "range_without_RPBE": [1.3, 1.0, 0.9]}}, "from_the_gas": {"about": "Of an ideal gas that is trapped at every collision, and then either leaves or takes this step, on 15 sites a nm².", "collisions_per_site_and_s_at_10_Pa": [8800.0, 8000.0, 7400.0], "log10_chance_per_collision": {"rev-vdW-DF2": [-0.6, -1.1, -1.5], "r²SCAN+rVV10": [0.0, 0.0, -0.1], "optB88-vdW": [-0.6, -1.2, -1.6], "RPBE": [-16.1, -14.0, -12.5], "range": [16.1, 14.0, 12.4], "range_without_RPBE": [0.6, 1.2, 1.5]}}}, "in_rev-vdW-DF2": {"apart": {"cyclo[CH(CH3)CH2CH2CH2CH2]*": "H to 1 Ir", "cyclo[C(CH3)CH2CH2CH2CH2]*": "C to 1 Ir; H to 1 Ir (×2)", "H*": "H to 2 Ir"}, "along_the_path": {"before": {"eV_against_the_top_on_the_structures_mesh": -0.58, "parting_C5–H6_Å": 1.17, "bonded": "H to 1 Ir"}, "top": {"eV_against_the_top_on_the_structures_mesh": 0.0, "parting_C5–H6_Å": 1.49, "bonded": "C to 1 Ir; H to 1 Ir"}, "after": {"eV_against_the_top_on_the_structures_mesh": -0.56, "parting_C5–H6_Å": 2.28, "bonded": "C to 1 Ir; H to 2 Ir; H to 1 Ir"}}, "at_the_top": {"bonds_to_the_slab_Å": {"C5–Ir(s)": [2.5], "H6–Ir(s)": [1.69]}, "own_bonds_Å": {"C1–C5": 1.52, "C5–C7": 1.54, "C7–C10": 1.54, "C10–C13": 1.53, "C5–C16": 1.54, "C13–C16": 1.52}, "bader_charge_e": 0.12, "bader_charges_e": {"C1": 0.02, "C5": -0.08, "C7": 0.02, "C10": 0.03, "C13": 0.02, "C16": 0.03}, "work_function_eV": {"clean": 5.81, "with_it": 4.78}, "d_band_centre_of_the_bonded_atoms_when_clean_eV": -2.02, "largest_move_of_a_slab_atom_Å": 0.13, "wavenumbers_cm-1": "851i 56 61 66 119 163 171 217 249 274 339 415 527 591 637 710 760 810 870 886 900 967 989 992 1031 1091 1118 1122 1147 1177 1205 1233 1250 1282 1295 1347 1369 1382 1405 1410 1414 1426 1815 2527 2762 2856 2872 2897 2900 2940 2958 2977 2988 3000", "structure_Å": "C1 0.00 0.00 3.03; H2 -0.60 0.80 2.55; H3 -0.11 0.10 4.12; H4 1.06 0.17 2.77; C5 -0.48 -1.38 2.61; H6 0.40 -1.51 1.41; C7 -1.95 -1.66 2.99; H8 -2.70 -1.28 2.25; H9 -2.14 -1.07 3.91; C10 -2.09 -3.16 3.28; H11 -2.51 -3.33 4.28; H12 -2.78 -3.65 2.56; C13 -0.67 -3.74 3.16; H14 -0.45 -4.55 3.87; H15 -0.54 -4.20 2.14; C16 0.26 -2.54 3.29; H17 1.27 -2.72 2.88; H18 0.38 -2.26 4.35; Ir(s) -0.69 -1.47 0.12"}}, "notes": ["In RPBE the reactant lies above the free molecule at this structure, so that method's rates here mean little.", "No barrier was sought between the gas and its adsorbed state."], "run_times": ["a search for a fragment's poses with the learned potential PET-MAD (98 atoms): 862 s on 16 vCPUs (AMD EPYC).", "a search for a step's saddles with the learned potential PET-MAD (98 atoms): 1,681 s on 16 vCPUs (Intel Xeon).", "rev-vdW-DF2 search for a saddle and its ends in our DFT code, with the learned potential PET-MAD choosing the steps, 2 runs (98 atoms): 1,178 to 1,729 s each on 16 vCPUs (AMD EPYC, Intel Xeon).", "rev-vdW-DF2 relaxation of a slab in our DFT code (80 atoms): 58 s on 16 vCPUs (Intel Xeon).", "rev-vdW-DF2 single point on a slab in our DFT code, with a search for lower electronic states, 3 runs (80 to 98 atoms): 70 to 650 s each on 16 vCPUs (AMD EPYC, Intel Xeon).", "r²SCAN+rVV10 single point on a slab in our DFT code, with a search for lower electronic states, 2 runs (80 to 98 atoms): 261 to 545 s each on 16 vCPUs (AMD EPYC, Intel Xeon).", "optB88-vdW single point on a slab in our DFT code, with a search for lower electronic states, 2 runs (80 to 98 atoms): 65 to 167 s each on 16 vCPUs (AMD EPYC, Intel Xeon).", "RPBE single point on a slab in our DFT code, with a search for lower electronic states, 2 runs (80 to 98 atoms): 49 to 72 s each on 16 vCPUs (AMD EPYC).", "searches for saddles and their ends with a learned potential, and not DFT (98 atoms): 23 s on one shared H100.", "rev-vdW-DF2 force constants of an adsorbate by finite differences in our DFT code, 3 runs (98 atoms): 834 to 1,172 s each on 16 vCPUs (AMD EPYC, Intel Xeon)."]}